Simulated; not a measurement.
{"material": "amorphous Bi₆₃Pb₃₇ oxide", "nominal_atomic_percent": {"Bi": 27.21, "O": 56.8, "Pb": 15.98}, "how_its_cells_were_made": "The learned potential PET-MAD-S 1.6 cooled 6 melts of about 100 atoms (starting temperature 3700 to 4500 K) at 81 to 98 K/ps, with its pressure corrected to DFT's, to 45% of their starting temperature, and then to 300 K in a few ps. VASP, in r²SCAN+rVV10 without spin, then relaxed each glass's atoms and volume at 0 K. Springs kept the hot anions from pairing. So fast a quench leaves more disorder than a real glass has, and the composition may really crystallise or unmix.", "cells": 6, "density": {"method": "The volume that VASP's r²SCAN+rVV10 gave after the learned potential's quench.", "known_error": "It was 4% from the measured density (root mean square) in 45 oxide glasses and dense films.", "g_per_cm3": 8.38}, "thermal_conductivity": {"method": "Calculated by the harmonic theory of Allen and Feldman, in r²SCAN+rVV10 without spin, by our plane-wave PAW DFT code. That relaxed each cell's atoms again at its volume, to 0.003 eV/Å, and found its force constants by perturbation theory, at 500 eV and Γ. They were interpolated to 4×4×4 wavevectors, with the long-ranged forces of the Born charges. A mode's diffusivity sums its couplings to the others by the heat flux, and we gave that sum's delta function a Gaussian's standard deviation of 0.6 to 0.65 meV, which is four spacings of the lower half of the modes. The modes have Bose–Einstein statistics, and the structure is frozen at every temperature. Anharmonicity, the long free paths of sound waves, any electrons' heat and a film's interfaces are left out.", "known_error": "It usually reads low, and it failed its check on films. For about 55 bulk oxide glasses at room temperature, it gave a median 0.8 of the measured value, and 0.65 to 1.1 for eight in ten. About a quarter of those were measured as diffusivities, which we multiplied by our own heat capacities. For 19 oxide and nitride films the median was 0.8 too, but that range was 0.5 to 1.6, and it predicted the changes between one laboratory's films no better than assuming none. In–Zn and In–Ga–Zn oxides read 0.45 to 0.75, and no oxide of Hf or Zr could be checked. Other temperatures are nearly unchecked, and the cold values can be much lower still, as Si₃N₄'s was at 100 K.", "numerical_tests": "In tests on three to fourteen oxide cells each, other k-points, a higher cutoff or HSE06 moved the value at 300 K by under 2%. Twice the atoms moved Al₂O₃'s by 2%, and SiO₂'s by −1 ± 8%. VASP's force constants, with our own sum, agreed within 3% in two cells.", "cautions": ["Some of these results are doubtful; see the notes after them."], "at_300_k_w_per_m_k": 0.388, "its_standard_error_over_the_cells": 0.008, "by_cell_at_300_k_w_per_m_k": {"1": 0.38, "2": 0.396, "3": 0.392, "4": 0.358, "5": 0.42, "6": 0.38}, "thermal_diffusivity_at_300_k_mm2_per_s": 0.213, "by_temperature_w_per_m_k": {"100 K": 0.229, "150 K": 0.292, "200 K": 0.337, "250 K": 0.367, "300 K": 0.388, "400 K": 0.412, "500 K": 0.425, "600 K": 0.432}, "notes_on_the_results": {"cautions": ["In cell 4, the Bragg reflections are near or over our limit for a glass, so there may be some crystalline order.", "In cell 3, some interpolated modes away from Γ are imaginary, and are left out."]}}, "minimum_thermal_conductivity": {"method": "Cahill and Pohl's formula, for comparison, with the speeds of sound from Voigt's averages of VASP's r²SCAN+rVV10 elastic constants. For those a learned potential proposed how the ions follow a strain.", "known_error": "For about 75 oxides and nitrides, the value at 300 K was a median 1.0 times the measured one, and 0.7 to 1.6 for eight in ten. Such cells' Young's moduli average about a fifth under the measured ones, so the speeds are probably a tenth low.", "longitudinal_and_transverse_speeds_km_per_s": [2.24, 1.24], "at_300_k_w_per_m_k": 0.35, "at_high_temperature_w_per_m_k": 0.36}, "thermodynamics": {"method": "Our harmonic sums over the same r²SCAN+rVV10 modes of our DFT code, at constant volume.", "known_error": "They weren't checked against measurements. They leave out anharmonicity, expansion, the glass transition and the configurational entropy.", "heat_capacity_j_per_g_k": {"100 K": 0.129, "150 K": 0.165, "200 K": 0.189, "250 K": 0.206, "300 K": 0.217, "400 K": 0.23, "500 K": 0.237, "600 K": 0.241}, "vibrational_entropy_at_300_k_j_per_k_and_mole_of_atoms": 32.2, "zero_point_energy_mev_per_atom": 45.0}, "vibrations": {"method": "Our sums over the same harmonic r²SCAN+rVV10 modes and Allen–Feldman diffusivities of our DFT code, with the cells pooled. A participation ratio is 1 where all atoms share a mode's energy equally.", "known_error": "They weren't checked against measurements. In four cells of various glasses, VASP's wavenumbers agreed within about 5 cm⁻¹ (root mean square). So small a cell describes the lowest band poorly, and overstates a localised mode's participation ratio.", "columns": ["per cent of the modes", "their mean diffusivity in mm²/s", "per cent of the conductivity at 300 K", "their mean participation ratio at Γ", "per cent of the infrared intensity at Γ, by the Born charges of every cell"], "by_wavenumber_per_cm": {"0 to 50": [11.7, 0.305, 19.3, 0.28, 0.8], "50 to 100": [18.4, 0.187, 18.6, 0.29, 2.8], "100 to 150": [13.4, 0.143, 10.1, 0.31, 4.9], "150 to 200": [8.0, 0.169, 6.9, 0.25, 8.5], "200 to 250": [6.6, 0.247, 8.1, 0.24, 13.0], "250 to 300": [6.1, 0.24, 6.9, 0.21, 10.5], "300 to 350": [6.2, 0.239, 6.6, 0.19, 11.7], "350 to 400": [6.4, 0.237, 6.4, 0.2, 10.8], "400 to 450": [5.9, 0.22, 5.1, 0.19, 11.2], "450 to 500": [5.5, 0.234, 4.7, 0.21, 11.4], "500 to 550": [4.9, 0.249, 4.0, 0.19, 6.9], "550 to 600": [4.1, 0.217, 2.7, 0.17, 4.3], "600 to 650": [2.5, 0.116, 0.8, 0.09, 2.7], "650 to 700": [0.3, 0.022, 0.0, 0.03, 0.4]}}, "dielectric_response": {"method": "Perturbation theory in r²SCAN+rVV10 by our DFT code, on a shifted 2×2×2 mesh, with the ions' part from the harmonic modes at Γ. One soft mode can dominate that part in a cell, so these are medians over every cell.", "known_error": "These weren't themselves checked against measurements. In 356 oxide cells both constants were a median 2% above those of a method in VASP, whose static constant erred by about 25% against measured oxides. That one was 1.6 to 1.8 times too high for five of nine films with much La or Zr, and only 0.4 to 0.6 of the four highest measured constants, those of Nb₂O₅, SrTa₂O₆, LaLuO₃ and a bismuth borate.", "electronic_dielectric_constant": 5.3, "static_dielectric_constant": 25.7, "mean_born_charges_e": {"Bi": 3.74, "O": -2.57, "Pb": 2.8}}, "run_times": ["r²SCAN+rVV10 relaxation, perturbation theory with a field and Allen–Feldman sums in our DFT code, 6 runs (97 to 102 atoms): 924 to 2,264 s each on 16 vCPUs (AMD EPYC)."]}